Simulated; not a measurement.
{"formula": "ZrTiIr2Sb2", "space_group": "Pm", "property": "Mössbauer parameters", "of": {"nucleus": "121Sb"}, "method": {"name": "r²SCAN", "program": "dft", "known_error": "In our tests its isomer shifts missed 16 measured ones by 0.5 mm/s on average, and its quadrupole couplings missed 83 measured ones of various elements, three of them Sb's, by 10% in the median."}, "notes": ["The parameters are for atoms at rest. Velocities are for the γ ray of 37.13 keV. The coupling is eQVzz, for the ground level's tabulated quadrupole moment Q of −543 mb (Stone, IAEA, INDC(NDS)-0833, 2021). A site's number counts its element's sites in the structure's order.", "The isomer shift is against InSb, from the density at the nucleus by a straight line that is fitted to the measured shifts of 16 sites. In our tests that line put InSb itself at +0.47 mm/s, and not at zero. How well it ranks similar crystals hasn't been tested.", "Spin–orbit coupling is left out, which can move the gradients at and beside Ir and Sb. In our tests it moved some heavy elements' by next to nothing, and Bi's in Bi₂Se₃ by over half.", "Where the asymmetry is near 1, the signs and Vzz's axis say little.", "The remaining notes are on the crystal's structure and ground state.", "The gap in r²SCAN is typically 20 to 30% too narrow, by our tests.", "With spin–orbit coupling a gap in r²SCAN is usually too narrow, so it needn't be nearer the real one than the gap without."], "caution": "The crystal's structure or ground state is in some doubt; see the notes after the results.", "values": {"sites": {"Sb1": {"isomer_shift_mm_per_s": 2.77, "quadrupole_coupling_mm_per_s": 2.1, "Vzz_1e21_V_per_m2": -4.79, "asymmetry": 0.47, "Vzz_axis": "at 56° to its shortest bond (to Ir)"}, "Sb2": {"isomer_shift_mm_per_s": 2.78, "quadrupole_coupling_mm_per_s": 1.56, "Vzz_1e21_V_per_m2": -3.55, "asymmetry": 0.33, "Vzz_axis": "at 28° to its shortest bond (to Ir)"}, "Sb3": {"isomer_shift_mm_per_s": 2.91, "quadrupole_coupling_mm_per_s": -1.17, "Vzz_1e21_V_per_m2": 2.66, "asymmetry": 0.87, "Vzz_axis": "along b"}, "Sb4": {"isomer_shift_mm_per_s": 2.72, "quadrupole_coupling_mm_per_s": -1.31, "Vzz_1e21_V_per_m2": 3.0, "asymmetry": 0.43, "Vzz_axis": "towards a neighbouring Ir"}, "Sb5": {"isomer_shift_mm_per_s": 2.66, "quadrupole_coupling_mm_per_s": -1.08, "Vzz_1e21_V_per_m2": 2.46, "asymmetry": 0.44, "Vzz_axis": "at 55° to its shortest bond (to Ir)"}, "Sb6": {"isomer_shift_mm_per_s": 2.81, "quadrupole_coupling_mm_per_s": -1.27, "Vzz_1e21_V_per_m2": 2.9, "asymmetry": 0.96, "Vzz_axis": "at 80° to its shortest bond (to Ir)"}, "Sb7": {"isomer_shift_mm_per_s": 2.6, "quadrupole_coupling_mm_per_s": -2.26, "Vzz_1e21_V_per_m2": 5.15, "asymmetry": 0.01, "Vzz_axis": "at 53° to its shortest bond (to Ir)"}, "Sb8": {"isomer_shift_mm_per_s": 2.65, "quadrupole_coupling_mm_per_s": -1.59, "Vzz_1e21_V_per_m2": 3.63, "asymmetry": 0.17, "Vzz_axis": "towards a neighbouring Ir"}}, "mean_isomer_shift_mm_per_s": 2.74}, "structure": {"cell": {"a": 8.819, "b": 4.411, "c": 13.226, "beta": 109.46}, "sites": [["Zr", "1a", 0, 0, 0], ["Zr", "1a", 0.2511, 0, 0.4985], ["Zr", "1a", 0.5016, 0, -0.0001], ["Zr", "1b", 0.1245, 0.5, 0.7482], ["Ti", "1a", 0.7476, 0, 0.4962], ["Ti", "1b", 0.3769, 0.5, 0.2499], ["Ti", "1b", 0.6246, 0.5, 0.7461], ["Ti", "1b", 0.8746, 0.5, 0.2501], ["Ir", "1a", 0.1871, 0, 0.8744], ["Ir", "1a", 0.441, 0, 0.3713], ["Ir", "1a", 0.6868, 0, 0.8693], ["Ir", "1a", 0.9323, 0, 0.3726], ["Ir", "1b", 0.0644, 0.5, 0.1301], ["Ir", "1b", 0.3196, 0.5, 0.6249], ["Ir", "1b", 0.5667, 0.5, 0.1292], ["Ir", "1b", 0.806, 0.5, 0.6193], ["Sb", "1a", 0.1257, 0, 0.2513], ["Sb", "1a", 0.3784, 0, 0.7487], ["Sb", "1a", 0.6266, 0, 0.2504], ["Sb", "1a", 0.8695, 0, 0.744], ["Sb", "1b", 0.2521, 0.5, 0.0035], ["Sb", "1b", 0.5017, 0.5, 0.4954], ["Sb", "1b", 0.7507, 0.5, 0.9987], ["Sb", "1b", 0.9957, 0.5, 0.4966]], "relaxed_in": "r²SCAN", "starting_structure": "a calculated one from the Open Quantum Materials Database"}, "ground_state": {"method": "r²SCAN", "program": "dft", "energy_above_hull_meV_per_atom": 12, "magnetic_order": "none"}, "notes_on_the_results": {"notes": ["By Löwdin's projections, Sb1's valence shell holds 1.55 s and 3.66 p electrons, of which the p orbital along the axis of Vzz holds 1.22 electrons, and the two across it 1.22 each on average; Sb7's valence shell holds 1.54 s and 3.66 p electrons, of which the p orbital along the axis of Vzz holds 1.22 electrons, and the two across it 1.22 each on average; Sb8's valence shell holds 1.55 s and 3.67 p electrons, of which the p orbital along the axis of Vzz holds 1.21 electrons, and the two across it 1.23 each on average. These counts move charge from anions to cations, so they compare only between sites with like neighbours, and to about 0.03 electron. In our tests an imbalance of under 0.2 electron followed the gradient poorly. In a few test crystals an s electron was worth about −19 mm/s of shift, and a p electron +1.", "The remaining notes are on the crystal's structure and ground state.", "The ground state's band edges weren't searched for again with spin–orbit coupling, so its gap with that may be too wide."]}, "run_times": {"this_property": ["r²SCAN single point with electric field gradients (24 atoms, 72 k-points): 38 s on 16 vCPUs (AMD EPYC).", "r²SCAN single point (24 atoms, 72 k-points): 59 s on 16 vCPUs (AMD EPYC).", "Together these used 26 vCPU-minutes."]}}